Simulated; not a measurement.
{"material": "amorphous SiO₂/largely crystalline HfO₂ with an oxide layer of 75% Ti and 25% Y", "family": "dipole layers between amorphous silica and largely crystalline hafnia", "design": {"dopant": "Ti", "codopant": "Y", "share": 25}, "added_cations_1e14_per_cm2": {"Ti": 5.44, "Y": 1.81}, "method": "Learned potentials made this structure. NEP89 quenched the two films, and PET-MAD relaxed them, and then, with every mass set to 25 u, melted the middle of the stack at 5000 K, held it at 3200 K for 4.5 ps, cooled it to 1400 K in 9 ps and then to 100 K, and relaxed it. r²SCAN at 500 eV (PAW, Γ point, dipole correction) then relaxed it for up to 12 steps, towards 0.12 eV/Å. Atoms tagged 0 stayed where the potentials put them, and those tagged 2 moved as one body. The undoped stacks' and crystalline oxides' values were calculated beforehand in the DFT code, with the same PAW files. A threshold shift is the vacuum step of a blank, which is the same stack with a layer of HfO₂, less this stack's.", "check_against_measurements": "This method missed its check: for six elements, differences between mean shifts were 0.32 V off, where 0.25 was allowed and predicting no change gives 0.44. That supports a large change's direction, and not its size. The other quantities are unchecked. Measured with Ti alone, in other stacks: about +0.25 V for 1 nm of its oxide (Maeng et al., Applied Physics Letters 96, 082905, 2010). Measured with Y alone, in other stacks: −0.14 V for 0.1 nm of its oxide, and −0.22 V for 0.7 nm (Zheng et al., IEEE Transactions on Electron Devices, 2022).", "limits": "There is no silicon channel, gate metal or fixed charge, and the layer was put at the interface by hand. The potentials have no explicit long-range electrostatics. PET-MAD's energies favour large dipoles more than r²SCAN's do, so it probably exaggerates differences between layers. The slab's free faces can set its gap. The melt's height is fixed by an assumed volume for each oxide, which the added thickness mostly repeats.", "note": "This is one small glass. Its step scatters from glass to glass by 0.6 to 1.2 V, depending on the layer, so only the mean of many is a prediction. A state's shares are as the DFT code divides it among the atoms, and another division would give other shares.", "zero_of_the_shifts": "The blank only adds HfO₂ to HfO₂, which should shift nothing, yet its vacuum step lies 0.26 ± 0.05 V from that of the stack with no layer, for an unknown cause. So the zero of these shifts is unsure by about that much, and those from the blank were mostly more negative than the measured ones. This layer's mean shift is negative from the blank and positive from the stack with no layer, so the calculation doesn't show which way it moves a threshold.", "threshold_shift_of_all_cells_V": {"mean": -0.105, "standard_error": 0.063, "cells": 127, "mean_from_the_stack_with_no_layer": 0.158}, "r2SCAN": {"vacuum_step_hafnia_less_silica_eV": -1.203, "slab_gap_eV": 3.078, "highest_filled_state_shares": {"Si": 0.0, "O": 0.94, "Hf": 0.06, "Ti": 0.0, "Y": 0.0}, "lowest_empty_state_shares": {"Si": 0.0, "O": 0.2, "Hf": 0.01, "Ti": 0.78, "Y": 0.0}, "threshold_shift_V": -0.271, "largest_force_left_eV_per_angstrom": 0.083, "dopants": {"Ti": {"effective_coordination_number": 4.19, "oxygen_bond_angstrom": 1.866, "share_of_its_oxygens_on_Si": 0.2, "share_of_its_oxygens_on_Hf": 0.6}, "Y": {"effective_coordination_number": 5.46, "oxygen_bond_angstrom": 2.262, "share_of_its_oxygens_on_Si": 0.27, "share_of_its_oxygens_on_Hf": 0.64}}, "Si_O_Si_bridges": 43, "oxygens_on_one_Si": 10, "O_O_bonds": 0}, "structure_from_the_learned_potentials": {"cell_angstrom": [10.5, 10.5, 29.0], "elements": "Si Si O O O O O Si O O Si O O O Si O O O Si O O Si Si O O O O Si O O O O Si O Si O Si O Si O O O O O Si O Si Si Si O O Si Si O O O O O O Si O O O O O Si O Si Si O Si O O O O Hf O Hf Hf Hf O O O O O O Hf Hf Hf O O O Hf Hf Hf O O O O O Hf O O O O Hf Hf O O Hf O Hf O O O Hf Hf O O O Hf Hf O O Hf O Hf Hf O Hf O Hf O O O O O O O O O O O O O O O O O O Ti O Ti Ti O Y O Ti O Ti Y Ti O O O O O", "tags": "00011101010000001100100100011011000111101101111110000000010110110001011022212212211211211212211211212222111122221212121212111122212211111111222211111111111111111111111", "positions_angstrom": [[7.484, 8.54, 6.22], [7.099, 0.85, 6.209], [1.597, 6.34, 5.878], [4.43, 2.356, 13.102], [5.395, 5.112, 11.914], [5.323, 0.182, 11.979], [4.735, 9.194, 8.887], [2.265, 7.448, 11.095], [6.748, 2.186, 5.342], [9.867, 2.115, 11.344], [2.865, 2.581, 6.345], [6.34, 3.605, 7.453], [8.898, 7.745, 6.267], [1.711, 3.65, 5.908], [1.023, 4.974, 6.52], [5.766, 0.5, 7.108], [3.716, 6.718, 10.889], [8.947, 4.595, 14.653], [5.43, 6.338, 5.984], [4.28, 2.982, 5.705], [6.115, 2.603, 11.138], [6.027, 9.98, 8.359], [9.657, 0.68, 8.039], [10.028, 4.535, 9.901], [5.428, 6.012, 7.599], [2.886, 7.628, 7.835], [1.308, 4.886, 8.121], [3.86, 5.165, 11.329], [1.16, 6.477, 10.432], [9.919, 5.189, 6.328], [6.663, 10.462, 9.764], [1.709, 5.813, 14.864], [6.574, 5.019, 8.236], [10.076, 2.051, 8.833], [5.82, 3.424, 5.912], [1.575, 2.904, 10.19], [4.878, 1.697, 11.688], [2.83, 4.969, 12.565], [2.644, 6.228, 13.655], [6.456, 7.503, 5.554], [3.799, 1.666, 10.457], [7.806, 4.254, 12.261], [7.07, 8.876, 7.768], [0.327, 9.688, 12.498], [6.57, 4.136, 11.256], [6.729, 4.766, 9.795], [7.59, 4.626, 13.855], [5.108, 2.632, 14.592], [6.502, 9.815, 11.28], [3.097, 2.569, 7.945], [2.08, 8.963, 5.749], [1.762, 10.338, 6.579], [2.645, 7.499, 6.23], [8.332, 1.097, 7.229], [2.472, 10.2, 8.023], [7.482, 9.965, 5.409], [10.321, 6.966, 8.278], [2.432, 8.8, 10.221], [4.007, 6.961, 5.541], [0.437, 5.732, 9.221], [10.044, 0.126, 14.945], [2.395, 1.121, 5.824], [9.595, 10.158, 9.31], [3.763, 4.208, 10.036], [0.201, 0.15, 6.909], [9.241, 6.435, 7.157], [7.943, 5.784, 7.849], [10.465, 2.957, 10.096], [3.154, 8.936, 8.757], [9.497, 7.961, 14.714], [3.042, 2.806, 9.566], [5.884, 4.93, 5.256], [5.591, 4.232, 21.727], [5.594, 7.733, 21.721], [8.119, 0.739, 21.922], [0.085, 7.806, 19.604], [8.116, 7.737, 21.918], [4.335, 0.732, 23.305], [5.231, 0.885, 19.55], [9.585, 4.235, 23.317], [2.865, 7.729, 21.912], [6.346, 7.715, 18.29], [9.31, 0.531, 18.0], [0.344, 0.745, 21.723], [1.535, 6.008, 20.062], [6.769, 4.221, 18.097], [4.336, 4.23, 23.31], [8.026, 2.583, 18.182], [9.657, 0.142, 11.249], [5.625, 2.484, 23.684], [6.344, 3.707, 14.41], [0.34, 4.233, 21.734], [9.585, 7.736, 23.305], [7.995, 6.0, 18.419], [0.221, 4.231, 19.535], [3.185, 2.478, 23.739], [9.472, 2.559, 19.543], [1.433, 2.449, 19.995], [0.376, 9.487, 23.668], [4.237, 5.919, 19.678], [1.753, 9.483, 22.2], [0.343, 7.731, 21.723], [2.869, 0.736, 21.914], [3.186, 9.48, 23.726], [9.53, 5.978, 19.814], [0.292, 0.663, 19.595], [5.476, 4.257, 19.654], [3.822, 7.934, 18.124], [8.435, 5.991, 23.738], [9.588, 0.737, 23.308], [5.596, 0.743, 21.725], [1.749, 2.483, 22.213], [1.375, 7.725, 17.97], [5.624, 9.484, 23.672], [4.26, 2.674, 19.14], [7.001, 5.985, 22.21], [2.698, 6.162, 18.347], [8.116, 4.236, 21.93], [1.378, 0.501, 17.73], [3.186, 5.986, 23.736], [5.056, 8.032, 19.793], [7.004, 9.487, 22.209], [1.613, 4.464, 17.91], [6.395, 8.542, 14.072], [7.982, 9.469, 18.442], [9.35, 4.498, 17.816], [4.334, 7.73, 23.3], [1.748, 5.98, 22.212], [8.438, 9.486, 23.736], [2.616, 9.382, 17.201], [0.375, 5.987, 23.684], [7.001, 2.487, 22.215], [1.412, 9.491, 20.078], [9.027, 7.76, 18.076], [6.622, 0.764, 17.984], [4.154, 9.763, 19.907], [7.039, 6.598, 16.304], [4.19, 6.779, 13.906], [9.425, 9.492, 19.901], [0.928, 2.524, 16.052], [8.437, 2.485, 23.744], [5.624, 5.984, 23.677], [0.377, 2.482, 23.687], [2.865, 4.232, 21.927], [5.76, 1.169, 15.078], [8.747, 2.308, 16.336], [4.013, 2.988, 15.693], [7.939, 10.119, 11.952], [4.21, 5.802, 16.909], [1.795, 9.173, 15.429], [5.762, 7.253, 13.002], [7.161, 6.243, 13.731], [5.692, 10.439, 16.343], [0.347, 9.164, 14.268], [6.848, 5.866, 20.1], [0.16, 4.558, 15.862], [1.975, 7.471, 12.709], [7.737, 7.854, 15.134], [7.331, 9.356, 16.363], [10.175, 1.222, 16.359], [2.801, 2.437, 17.36], [5.217, 7.232, 16.754], [6.107, 8.244, 11.46], [4.595, 8.906, 16.053], [6.691, 9.524, 20.046], [4.112, 0.45, 17.446], [6.701, 2.455, 20.058]]}, "structure_after_r2SCAN": {"cell_angstrom": [10.5, 10.5, 29.0], "elements": "Si Si O O O O O Si O O Si O O O Si O O O Si O O Si Si O O O O Si O O O O Si O Si O Si O Si O O O O O Si O Si Si Si O O Si Si O O O O O O Si O O O O O Si O Si Si O Si O O O O Hf O Hf Hf Hf O O O O O O Hf Hf Hf O O O Hf Hf Hf O O O O O Hf O O O O Hf Hf O O Hf O Hf O O O Hf Hf O O O Hf Hf O O Hf O Hf Hf O Hf O Hf O O O O O O O O O O O O O O O O O O Ti O Ti Ti O Y O Ti O Ti Y Ti O O O O O", "tags": "00011101010000001100100100011011000111101101111110000000010110110001011022212212211211211212211211212222111122221212121212111122212211111111222211111111111111111111111", "positions_angstrom": [[7.484, 8.54, 6.22], [7.099, 0.85, 6.209], [1.597, 6.34, 5.878], [4.495, 2.534, 12.99], [5.412, 5.098, 11.884], [5.354, 0.242, 11.968], [4.735, 9.194, 8.887], [2.283, 7.466, 11.076], [6.748, 2.186, 5.342], [9.854, 2.172, 11.348], [2.865, 2.581, 6.345], [6.34, 3.605, 7.453], [8.898, 7.745, 6.267], [1.711, 3.65, 5.908], [1.023, 4.974, 6.52], [5.766, 0.5, 7.108], [3.745, 6.745, 10.886], [9.088, 4.844, 14.418], [5.43, 6.338, 5.984], [4.28, 2.982, 5.705], [6.173, 2.604, 11.042], [6.027, 9.98, 8.359], [9.657, 0.68, 8.039], [10.024, 4.552, 9.888], [5.428, 6.012, 7.599], [2.886, 7.628, 7.835], [1.308, 4.886, 8.121], [3.876, 5.185, 11.324], [1.2, 6.467, 10.42], [9.919, 5.189, 6.328], [6.667, 10.538, 9.729], [1.859, 5.967, 14.892], [6.574, 5.019, 8.236], [10.076, 2.051, 8.833], [5.82, 3.424, 5.912], [1.569, 2.907, 10.179], [4.917, 1.751, 11.632], [2.859, 5.039, 12.576], [2.738, 6.331, 13.632], [6.456, 7.503, 5.554], [3.817, 1.691, 10.428], [7.888, 4.273, 12.119], [7.07, 8.876, 7.768], [0.467, 9.732, 12.215], [6.59, 4.14, 11.211], [6.72, 4.816, 9.781], [7.717, 4.795, 13.662], [5.244, 2.846, 14.441], [6.527, 9.888, 11.24], [3.097, 2.569, 7.945], [2.08, 8.963, 5.749], [1.762, 10.338, 6.579], [2.645, 7.499, 6.23], [8.332, 1.097, 7.229], [2.472, 10.2, 8.023], [7.482, 9.965, 5.409], [10.321, 6.966, 8.278], [2.44, 8.815, 10.214], [4.007, 6.961, 5.541], [0.443, 5.74, 9.216], [10.191, 0.228, 14.598], [2.395, 1.121, 5.824], [9.563, 10.134, 9.275], [3.736, 4.237, 10.029], [0.201, 0.15, 6.909], [9.241, 6.435, 7.157], [7.943, 5.784, 7.849], [10.461, 2.98, 10.089], [3.154, 8.936, 8.757], [9.68, 8.065, 14.397], [3.036, 2.826, 9.557], [5.884, 4.93, 5.256], [5.824, 4.425, 21.344], [5.826, 7.925, 21.337], [8.352, 0.931, 21.538], [0.291, 7.984, 19.228], [8.349, 7.93, 21.535], [4.567, 0.925, 22.921], [5.457, 1.038, 19.206], [9.817, 4.427, 22.933], [3.097, 7.922, 21.528], [6.525, 7.915, 17.899], [9.484, 0.738, 17.646], [0.577, 0.938, 21.339], [1.747, 6.205, 19.67], [6.984, 4.397, 17.728], [4.569, 4.423, 22.926], [8.274, 2.767, 17.827], [9.655, 0.206, 11.172], [5.857, 2.677, 23.301], [6.465, 3.931, 14.278], [0.573, 4.425, 21.35], [9.818, 7.928, 22.922], [8.185, 6.185, 18.052], [0.421, 4.424, 19.191], [3.418, 2.671, 23.355], [9.691, 2.733, 19.214], [1.666, 2.622, 19.583], [0.609, 9.68, 23.284], [4.42, 6.057, 19.265], [1.986, 9.676, 21.816], [0.575, 7.924, 21.339], [3.101, 0.928, 21.53], [3.419, 9.673, 23.342], [9.725, 6.171, 19.454], [0.478, 0.836, 19.234], [5.687, 4.429, 19.278], [4.0, 8.089, 17.766], [8.668, 6.183, 23.354], [9.821, 0.929, 22.924], [5.828, 0.935, 21.342], [1.982, 2.675, 21.829], [1.562, 7.9, 17.597], [5.857, 9.676, 23.288], [4.485, 2.838, 18.86], [7.234, 6.178, 21.826], [2.872, 6.32, 17.927], [8.349, 4.428, 21.547], [1.544, 0.653, 17.389], [3.419, 6.178, 23.352], [5.255, 8.166, 19.416], [7.236, 9.68, 21.825], [1.778, 4.601, 17.574], [6.418, 8.61, 13.888], [8.186, 9.655, 18.078], [9.536, 4.649, 17.515], [4.566, 7.922, 22.916], [1.981, 6.172, 21.829], [8.67, 9.678, 23.353], [2.816, 9.547, 16.884], [0.608, 6.18, 23.3], [7.233, 2.679, 21.831], [1.63, 9.673, 19.691], [9.221, 7.946, 17.72], [6.834, 0.945, 17.614], [4.385, 9.91, 19.567], [7.268, 6.762, 15.979], [4.276, 6.889, 13.82], [9.631, 9.677, 19.534], [1.219, 2.581, 15.674], [8.67, 2.678, 23.36], [5.857, 6.176, 23.293], [0.609, 2.675, 23.303], [3.098, 4.424, 21.544], [5.953, 1.386, 14.813], [9.106, 2.542, 15.986], [4.201, 3.2, 15.575], [7.964, 10.149, 11.928], [4.45, 5.999, 16.543], [1.984, 9.334, 15.123], [5.808, 7.324, 12.815], [7.3, 6.391, 13.407], [5.859, 10.635, 16.051], [0.536, 9.243, 13.983], [7.032, 6.086, 19.716], [0.293, 4.546, 15.593], [2.001, 7.534, 12.688], [7.913, 8.017, 14.82], [7.509, 9.525, 16.005], [10.441, 1.324, 16.002], [2.946, 2.57, 17.183], [5.402, 7.443, 16.347], [6.124, 8.316, 11.292], [4.714, 9.15, 15.739], [6.909, 9.709, 19.668], [4.312, 0.636, 17.178], [6.95, 2.635, 19.676]]}, "run_times": ["melt and quench of 2 cells with the learned potential PET-MAD, 64 runs (167 atoms): 3,027 to 7,310 s each on 4 vCPUs (AMD EPYC, Intel Xeon).", "r²SCAN relaxation, 128 runs (167 atoms): 113 to 884 s each on 16 vCPUs (AMD EPYC, Intel Xeon).", "HSE06 single point, 4 runs (167 atoms): 478 to 940 s each on 16 vCPUs (AMD EPYC, Intel Xeon)."]}